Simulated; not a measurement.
{"series": "Ions by the loss of NH3 from MMe(NH3), in the gas", "what_changes": "the central atom, M", "about": "These values are gathered from the members' own records, and the series may have further members that aren't given here. A pair of members is compared in the methods that have both. The methods disagree on it if two put it in opposite orders, each by more than any stated margin, and it's otherwise too close to tell if one is within that margin. Signs are counted likewise. A percentage is null where the mean size is within the margin. Agreement between methods doesn't show that they're right.", "quantities": [{"quantity": "the threshold at 0 K of dissociative ionisation, in eV", "methods_and_checks": ["A threshold is the least energy that an electron has to bring for the parts at rest, with no barrier or resonance calculated, and a negative one means that the step gives out energy. Single points in PySCF, in a triple-zeta basis with diffuse functions (quadruple zeta for CCSD(T)), on ωB97X-D3(BJ) structures, with a shared spin–orbit shift and, unless the value is vertical, zero-point energy. A member may never have been made. Each ion has the lowest form that any start reached. Other isomers weren't searched for, and may lie lower. The check that follows covers only the members that are marked as within it. On 16 measured thresholds of dissociative ionisation (of halomethanes, three hydrides and three carbonyls), ωB97M-V is off by a mean of 0.25 eV (2.1%), which passes the limit of 3% that was set beforehand, as do its trends."], "members": [{"member": "e⁻ + AuMe(NH3) → AuMe⁺ + NH3 + 2 e⁻", "ωB97M-V": 10.46, "PBE0-D3(BJ)": 10.59, "r²SCAN-D4": 10.73, "B2GP-PLYP-D3(BJ)": 10.72, "CCSD(T)": 10.72}, {"member": "e⁻ + BMe(NH3) → BMe⁺ + NH3 + 2 e⁻", "ωB97M-V": 9.1, "PBE0-D3(BJ)": 9.02, "r²SCAN-D4": 8.84, "B2GP-PLYP-D3(BJ)": 8.94, "CCSD(T)": 9.14}, {"member": "e⁻ + AlMe(NH3) → AlMe⁺ + NH3 + 2 e⁻", "ωB97M-V": 8.12, "PBE0-D3(BJ)": 8.11, "r²SCAN-D4": 8.04, "B2GP-PLYP-D3(BJ)": 8.07, "CCSD(T)": 8.26}, {"member": "e⁻ + GaMe(NH3) → GaMe⁺ + NH3 + 2 e⁻", "ωB97M-V": 8.11, "PBE0-D3(BJ)": 8.05, "r²SCAN-D4": 8.08, "B2GP-PLYP-D3(BJ)": 8.07, "CCSD(T)": 8.17}, {"member": "e⁻ + InMe(NH3) → InMe⁺ + NH3 + 2 e⁻", "ωB97M-V": 7.73, "PBE0-D3(BJ)": 7.63, "r²SCAN-D4": 7.62, "B2GP-PLYP-D3(BJ)": 7.64, "CCSD(T)": 7.73}], "agreement": {"margin": 0.05, "all methods": {"on_each_member's_sign": {"agree": 5, "disagree": 0}, "on_each_pair's_order": {"agree": 9, "disagree": 0, "too_close_to_tell": 1}}, "PBE0-D3(BJ) against ωB97M-V": {"on_each_member's_sign": {"agree": 5, "disagree": 0}, "on_each_pair's_order": {"agree": 9, "disagree": 0, "too_close_to_tell": 1}, "mean_difference": -0.024, "mean_absolute_difference_as_percent_of_the_mean_size": 0.9, "mean_absolute_difference_in_changes_between_members_as_percent_of_their_mean_size": 8.2}, "r²SCAN-D4 against ωB97M-V": {"on_each_member's_sign": {"agree": 5, "disagree": 0}, "on_each_pair's_order": {"agree": 9, "disagree": 0, "too_close_to_tell": 1}, "mean_difference": -0.042, "mean_absolute_difference_as_percent_of_the_mean_size": 1.7, "mean_absolute_difference_in_changes_between_members_as_percent_of_their_mean_size": 17.7}, "B2GP-PLYP-D3(BJ) against ωB97M-V": {"on_each_member's_sign": {"agree": 5, "disagree": 0}, "on_each_pair's_order": {"agree": 9, "disagree": 0, "too_close_to_tell": 1}, "mean_difference": -0.016, "mean_absolute_difference_as_percent_of_the_mean_size": 1.4, "mean_absolute_difference_in_changes_between_members_as_percent_of_their_mean_size": 13.8}, "CCSD(T) against ωB97M-V": {"on_each_member's_sign": {"agree": 5, "disagree": 0}, "on_each_pair's_order": {"agree": 9, "disagree": 0, "too_close_to_tell": 1}, "mean_difference": 0.1, "mean_absolute_difference_as_percent_of_the_mean_size": 1.1, "mean_absolute_difference_in_changes_between_members_as_percent_of_their_mean_size": 9.6}}}, {"quantity": "the threshold at 0 K of dissociative attachment, with the electron on what remains, in eV", "methods_and_checks": ["A threshold is the least energy that an electron has to bring for the parts at rest, with no barrier or resonance calculated, and a negative one means that the step gives out energy. Single points in PySCF, in a triple-zeta basis with diffuse functions (quadruple zeta for CCSD(T)), on ωB97X-D3(BJ) structures, with a shared spin–orbit shift and, unless the value is vertical, zero-point energy. A member may never have been made. Each ion has the lowest form that any start reached. Other isomers weren't searched for, and may lie lower. Thresholds of attachment aren't checked against measurements."], "members": [{"member": "e⁻ + AuMe(NH3) → AuMe⁻ + NH3", "ωB97M-V": 0.7, "PBE0-D3(BJ)": 0.64, "r²SCAN-D4": 0.6, "B2GP-PLYP-D3(BJ)": 0.7, "CCSD(T)": 0.64}, {"member": "e⁻ + InMe(NH3) → InMe⁻ + NH3", "ωB97M-V": 0.22, "PBE0-D3(BJ)": 0.12, "r²SCAN-D4": 0.07, "B2GP-PLYP-D3(BJ)": 0.21, "CCSD(T)": 0.15}], "agreement": {"margin": 0.05, "all methods": {"on_each_member's_sign": {"agree": 2, "disagree": 0}, "on_each_pair's_order": {"agree": 1, "disagree": 0}}, "PBE0-D3(BJ) against ωB97M-V": {"on_each_member's_sign": {"agree": 2, "disagree": 0}, "on_each_pair's_order": {"agree": 1, "disagree": 0}, "mean_difference": -0.08, "mean_absolute_difference_as_percent_of_the_mean_size": 17.4, "mean_absolute_difference_in_changes_between_members_as_percent_of_their_mean_size": 8.3}, "r²SCAN-D4 against ωB97M-V": {"on_each_member's_sign": {"agree": 2, "disagree": 0}, "on_each_pair's_order": {"agree": 1, "disagree": 0}, "mean_difference": -0.125, "mean_absolute_difference_as_percent_of_the_mean_size": 27.2, "mean_absolute_difference_in_changes_between_members_as_percent_of_their_mean_size": 10.4}, "B2GP-PLYP-D3(BJ) against ωB97M-V": {"on_each_member's_sign": {"agree": 2, "disagree": 0}, "on_each_pair's_order": {"agree": 1, "disagree": 0}, "mean_difference": -0.005, "mean_absolute_difference_as_percent_of_the_mean_size": 1.1, "mean_absolute_difference_in_changes_between_members_as_percent_of_their_mean_size": 2.1}, "CCSD(T) against ωB97M-V": {"on_each_member's_sign": {"agree": 2, "disagree": 0}, "on_each_pair's_order": {"agree": 1, "disagree": 0}, "mean_difference": -0.065, "mean_absolute_difference_as_percent_of_the_mean_size": 14.1, "mean_absolute_difference_in_changes_between_members_as_percent_of_their_mean_size": 2.1}}}]}